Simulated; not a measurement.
{"formula": "KLiRuF6", "space_group": "P312", "property": "effective masses", "method": {"name": "r²SCAN without spin–orbit coupling or phonons, as the bare bands' conductivity masses, averaged over each edge's carriers at 300 K", "program": "The DFT code and BoltzTraP2 26.3.1"}, "notes": ["A carrier's mass is the harmonic mean over directions.", "The distance to the next band is the least at one k-point, among the states within 0.1 eV of the edge.", "A density-of-states mass is that of one band with both spins which would hold as many carriers.", "The moments are held in their order, which a real crystal may have lost at 300 K. Another order, even of nearly the same energy, can halve or double a heavy mass.", "Values are capped at 50 mₑ. A heavier mass is only rough, and the interpolation's noise can make it far too light.", "Coordinates of k are in the reciprocal axes of the conventional cell.", "The remaining notes are on the crystal's structure and ground state.", "r²SCAN can choose the wrong magnetic order, or give one to a crystal that really has none."], "caution": "Some of these results are doubtful; see the notes after them.", "structure": {"cell": {"a": 5.243, "c": 5.748}, "sites": [["K", "1a", 0, 0, 0], ["Li", "1d", "1/3", "2/3", 0.5], ["Ru", "1f", "2/3", "1/3", 0.5], ["F", "6l", 0.373, 0.014, 0.6844]], "relaxed_in": "r²SCAN", "starting_structure": "a calculated one from the Alexandria database"}, "values": {"electron_mass_mₑ": "over 50", "electron_masses_by_direction_mₑ": {"in the ab plane": "over 50", "along c": "over 50"}, "electron_density_of_states_mass_mₑ": 30, "effective_density_of_conduction_states_at_300_K_per_cm3": 4.2e+21, "conduction_bottom_at": "near k = (0.33, 0.33, 0.45)", "distance_to_the_next_conduction_band_of_its_spin_eV": 0.0, "distance_to_the_conduction_bottom_of_the_other_spin_eV": 1.8, "hole_mass_mₑ": 49, "hole_masses_by_direction_mₑ": {"in the ab plane": 39, "along c": "over 50"}, "hole_density_of_states_mass_mₑ": 21, "effective_density_of_valence_states_at_300_K_per_cm3": 2.4e+21, "valence_top_at": "near k = (0.33, 0.33, 0.45)", "distance_to_the_next_valence_band_of_its_spin_eV": "over 3", "distance_to_the_valence_top_of_the_other_spin_eV": 0.75}, "ground_state": {"method": "r²SCAN", "program": "dft", "energy_above_hull_meV_per_atom": 20, "magnetic_order": "ferromagnetic", "kind_of_order_is_decided_in_this_method": false}, "notes_on_the_results": {"notes": ["Electrons, whose edge lies at a point near k = (0.33, 0.33, 0.45): 64 mₑ in the ab plane and 87 along c, with a harmonic mean of 70. Their density-of-states mass, that of one band with both spins which would hold as many carriers as all their valleys do, is 30.5 mₑ. At the edge's own wavevector, the next band of its spin lies 0.02 eV higher. Among the states within 0.1 eV of the edge, that vertical distance falls to zero. The other spin's edge lies about 1.80 eV higher.", "Holes, whose edge lies at a point near k = (0.33, 0.33, 0.45): 39.4 mₑ in the ab plane and 93 along c, with a harmonic mean of 48.8. Their density-of-states mass, that of one band with both spins which would hold as many carriers as all their valleys do, is 20.8 mₑ. At the edge's own wavevector, the next band of its spin lies 3.63 eV lower. Among the states within 0.1 eV of the edge, that vertical distance falls to about 3.57 eV. The other spin's edge lies about 0.75 eV lower.", "The gap of these bands, 0.69 eV, is well under HSE06's, 2.53, so their edges may be other states than the real ones, or have other shapes.", "The remaining notes are on the crystal's structure and ground state.", "The magnetic order is undecided, since the lowest states are too close to rank with confidence.", "Without a U, the gap in r²SCAN of a compound with moments on an open d shell can be several times too narrow.", "The ground state leaves out spin–orbit coupling, which is strong on Ru, and can change or remove the moments, and with them the order and any gap."], "on_the_method": {"known_error": "We have no test on magnets or on bands as narrow as its electrons' and holes', whose masses depend strongly on the functional, and whose real carriers often hop as small polarons."}}, "run_times": {"this_property": ["r²SCAN single point with band energies, 4 runs (9 atoms, 392 k-points, spin-polarised): from 9 s (bands at 36 k-points) to 24 s (bands at 320 k-points) on 16 vCPUs, summing to 72 s.", "r²SCAN single point with band energies (9 atoms, 392 k-points, bands at 2 k-points, spin-polarised): 25 s on 4 vCPUs (AMD EPYC).", "BoltzTraP2, band interpolation and Boltzmann transport (9 atoms, 3 bands, 55 irreducible k-points): 4 s on 4 vCPUs (Intel Xeon).", "Together these used 21 vCPU-minutes."]}}